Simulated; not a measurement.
{"formula": "KAl2(PO4)2F·4H2O", "space_group": "Pba2", "property": "second-order optical susceptibility", "method": {"name": "r²SCAN perturbation theory to third order, for the electrons at low frequency with the ions held, on the structure from r²SCAN+rVV10", "program": "The DFT code, with our own scripts for the figures over directions", "known_error": "In our tests on 17 crystals with gaps over 1.5 eV in r²SCAN, a main entry was typically 15% from the one measured with infrared light and at worst 3 times it, in NaNO₂, and small entries were far rougher."}, "notes": ["The response has local fields but no excitons, and keeps r²SCAN's own gap, which is about 5.9 eV on its k-mesh, though a mesh can miss the band edges.", "d is half of χ⁽²⁾, in Voigt's notation with x, y and z along a, b and c. Symmetry, and Kleinman's at low frequency, gives the entries that aren't listed, and all change sign in the inverted crystal.", "A powder's d is Kurtz and Perry's root mean square over orientations, which ignores phase matching. The largest d is a size, without its sign.", "Miller's ratio is the powder's d over the cube of the mean linear susceptibility.", "The groups that contain hydrogen are held in one orientation here. In a real crystal such groups often turn or are disordered, which can average their share of the effect away.", "The remaining notes are on the crystal's structure and ground state.", "The gap in r²SCAN+rVV10 is typically 20 to 30% too narrow, by our tests."], "values": {"powder_d_pm_per_V": 0.44, "largest_d_with_pump_and_harmonic_polarised_alike_pm_per_V": 0.58, "light_polarised_for_that_d": "at θ = 56° from z and φ = 90° from x", "d_pm_per_V": {"d32": 0.52, "d31": 0.38, "d33": -0.11}, "refractive_indices_for_light_polarised": {"along a": 1.541, "along b": 1.545, "along c": 1.533}, "miller_ratio_pm_per_V": 0.169}, "measured": ["Measured: refractive index 1.528 (orthorhombic, at 589 nm, least principal value).", "Measured: refractive index 1.533 (orthorhombic, at 589 nm, greatest principal value).", "Measured: refractive index 1.53 (orthorhombic, at 589 nm, middle principal value)."], "structure": {"cell": {"a": 9.249, "b": 9.712, "c": 5.474}, "sites": [["K", "2a", 0, 0, 0.0011], ["Al", "4c", 0.1431, 0.3906, 0.0464], ["H", "4c", 0.0178, 0.729, 0.3637], ["H", "4c", 0.1468, 0.227, 0.4006], ["H", "4c", 0.2156, 0.8845, 0.4404], ["H", "4c", 0.2252, 0.5392, 0.4109], ["P", "4c", 0.1452, 0.6764, 0.7939], ["O", "4c", 0.0204, 0.324, 0.8133], ["O", "4c", 0.0725, 0.248, 0.2761], ["O", "4c", 0.1846, 0.7091, 0.5266], ["O", "4c", 0.2105, 0.536, 0.8614], ["O", "4c", 0.2021, 0.7864, 0.9693], ["O", "4c", 0.2369, 0.9585, 0.3227], ["F", "2b", 0, 0.5, 0.1803]], "relaxed_in": "r²SCAN+rVV10", "starting_structure": "a measured one from the Crystallography Open Database"}, "ground_state": {"method": "r²SCAN+rVV10", "program": "dft", "energy_above_hull_meV_per_atom": 0, "magnetic_order": "none"}, "run_times": {"this_property": ["r²SCAN DFPT Raman tensors and χ⁽²⁾ with their ground state (52 atoms, 12 k-points, 36-point k-mesh for the density and further k-points of its own for the field's response): 84 s on 16 vCPUs (AMD EPYC)."]}}